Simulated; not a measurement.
{"formula": "Fe4NiRh3", "space_group": "I4/mmm", "property": "magnetic ground state among collinear orders", "method": {"name": "r²SCAN", "program": "dft", "known_error": "On metals of V to Ni other than oxides and halides in our tests, it told rightly whether a magnet has a net moment or is an antiferromagnet in 82 of 96, made strong magnets' net moments 14% too large on average, and gave moments to 13 of 22 that have no magnetic order. Its competing phases and elements may have used any of our builds. Put on one zero, their energies agreed within 0.13 meV per atom in nine of ten, but about one magnetic run in fifty ended in another state."}, "notes": ["The moments are spins alone, and a site's is that within a sphere whose radius is about 0.4 of its atom's shortest bond.", "A label such as Rh1 counts that element's sites, in the structure's order.", "Moments that are too large can reverse the polarisation's sign, as they do in iron.", "r²SCAN puts the magnetic metals Cr, Fe and Co too low in energy beside many of their compounds, so one that has been made can seem unstable, most of all where that element is among its competing phases.", "In our tests r²SCAN made most magnetic metals' net moments too large, a few by over half. A weak moment can be several times too large, and even a large one may not be real."], "caution": "Some of these results are doubtful; see the notes after them.", "structure": {"cell": {"a": 4.049, "c": 12.684}, "sites": [["Fe", "8g", 0, 0.5, 0.1234], ["Ni", "2a", 0, 0, 0], ["Rh", "2b", 0, 0, 0.5], ["Rh", "4e", 0, 0, 0.2508]], "relaxed_in": "r²SCAN", "starting_structure": "a calculated one from the Alexandria database"}, "values": {"magnetic_order": "ferromagnetic", "kind_of_order_is_decided_in_this_method": true, "net_moment_μB_per_formula_unit": 16.74, "magnetisation_T": 1.88, "site_moments_μB": {"Fe": 3.35, "Ni": 0.9, "Rh1": 1.0, "Rh2": 0.99}, "spin_polarisation_at_fermi_level_percent": -72, "list_of_orders": [{"order": "parallel spins", "energy_meV_per_magnetic_atom": 0}, {"order": "spins opposed in half of the Fe–Fe pairs at 2.87 Å, none at 3.12 Å and none at 3.20 Å", "energy_meV_per_magnetic_atom": 52}, {"order": "spins opposed in all of the Fe–Fe pairs at 2.87 Å, all at 3.12 Å and all at 3.20 Å", "energy_meV_per_magnetic_atom": 61}, {"order": "spins opposed in none of the Fe–Fe pairs at 2.87 Å, none at 3.12 Å and all at 3.20 Å", "energy_meV_per_magnetic_atom": 67}]}, "ground_state": {"method": "r²SCAN", "program": "dft", "energy_above_hull_meV_per_atom": 63}, "notes_on_the_results": {"notes": ["By their coarse meshes of k-points, the list's energies can be several meV off.", "The polarisation is averaged over about 0.1 eV, and is negative since it favours the minority spin.", "The crystal's relaxation moved far from the starting structure.", "This is the lowest state found from 19 collinear starts. The list's distances and energies, per Fe or Ni atom, are from rougher runs with fewer k-points, on the structure relaxed from parallel spins. With the two compared states relaxed and with the full k-points, the best other state lies 41 meV per Fe or Ni atom higher. The list leaves out further states, from +73 up.", "The ground state leaves out spin–orbit coupling, which is strong on Rh, and can change or remove the moments, and with them the order and any gap."]}}